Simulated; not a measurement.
{"formula": "Mg2Pt9Sb", "space_group": "P4/mmm", "property": "electric field gradients and quadrupole couplings", "method": {"name": "r²SCAN", "program": "dft", "known_error": "These runs use's own PAW data, which differ from the ground state's."}, "notes": ["The gradients are for atoms at rest. Vzz is the tensor's principal value of largest size. A coupling is the size of eQVzz/h, for the isotope's tabulated quadrupole moment Q (Stone, IAEA, INDC(NDS)-0833, 2021). A site's number counts its element's sites in the structure's order.", "Spin–orbit coupling is left out, which can move the gradients at and beside Pt and Sb. In our tests it moved some heavy elements' by next to nothing, and Bi's in Bi₂Se₃ by over half."], "caution": "Some of these results are doubtful; see the notes after them.", "structure": {"cell": {"a": 3.951, "c": 11.998}, "sites": [["Mg", "2g", 0, 0, 0.3396], ["Pt", "1c", 0.5, 0.5, 0], ["Pt", "2e", 0, 0.5, 0.5], ["Pt", "2h", 0.5, 0.5, 0.3373], ["Pt", "4i", 0, 0.5, 0.1749], ["Sb", "1a", 0, 0, 0]], "relaxed_in": "r²SCAN", "starting_structure": "a calculated one from the Alexandria database"}, "values": {"sites": {"Mg": {"Vzz_1e21_V_per_m2": -0.05, "asymmetry": 0.0, "isotope": "25Mg", "quadrupole_coupling_size_MHz": 0.238, "highest_NQR_line_MHz": 0.072}, "Pt1": {"Vzz_1e21_V_per_m2": -20.0, "asymmetry": 0.0, "Vzz_axis": "along c"}, "Pt2": {"Vzz_1e21_V_per_m2": -6.39, "asymmetry": 0.3, "Vzz_axis": "at right angles to c"}, "Pt3": {"Vzz_1e21_V_per_m2": -6.54, "asymmetry": 0.0, "Vzz_axis": "along c"}, "Pt4": {"Vzz_1e21_V_per_m2": -12.5, "asymmetry": 0.17, "Vzz_axis": "at right angles to c"}, "Sb": {"Vzz_1e21_V_per_m2": 6.45, "asymmetry": 0.0, "isotope": "121Sb", "quadrupole_coupling_size_MHz": 84.6, "highest_NQR_line_MHz": 25.4}}}, "ground_state": {"method": "r²SCAN", "program": "dft", "energy_above_hull_meV_per_atom": 24, "magnetic_order": "none"}, "notes_on_the_results": {"notes": ["At Pt2, a coarser mesh of k-points changes the gradient by 10%.", "By Löwdin's projections in the DFT code, Pt1's d orbitals hold 9.10 electrons, and dxy + dx²−y² − (dxz + dyz)/2 − dz² is −0.03, with z along the axis of Vzz; Pt3's d orbitals hold 9.07 electrons, and dxy + dx²−y² − (dxz + dyz)/2 − dz² is +0.15, with z along the axis of Vzz; Pt4's d orbitals hold 9.08 electrons, and dxy + dx²−y² − (dxz + dyz)/2 − dz² is +0.08, with z along the axis of Vzz. These counts move charge from anions to cations, so they compare only between sites with like neighbours, and to about 0.03 electron. A positive imbalance makes Vzz more positive, but uneven p orbitals, which aren't counted, often outweigh it.", "The gradient at Pt1, Pt2, Pt3 and Pt4 is what is left of large parts that cancel.", "At Mg and Sb, a coarser mesh of k-points may change the gradient by up to a quarter, or by 0.04 × 10²¹ V/m² where it is small.", "We haven't compared a gradient at Pt1, Pt2, Pt3 and Pt4 with measurement, so the known error doesn't cover it."]}, "run_times": {"this_property": ["r²SCAN single point with electric field gradients (12 atoms, 1,014 k-points): 80 s on 4 vCPUs (Intel Xeon).", "r²SCAN single point with electric field gradients on a coarser k-mesh as a check (12 atoms, 486 k-points): 2.4 min on 4 vCPUs (Intel Xeon).", "r²SCAN single point (12 atoms, 486 k-points): 37 s on 4 vCPUs (AMD EPYC).", "Together these used 17 vCPU-minutes."]}}